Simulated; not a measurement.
{"formula": "Li2Mg2MnFe(PO4)4", "space_group": "P1", "property": "band gap", "method": {"name": "HSE06, without phonons or spin–orbit coupling", "program": "dft", "known_error": "In our tests on 44 magnetic insulators of 3d metals, HSE06 missed the measured gap, mostly an edge of absorption, by 0.7 eV on average, and was usually too wide."}, "notes": ["Whether the gap is direct is judged in the zone of the magnetic cell, which is twice as large as the crystal's primitive cell and folds its bands.", "Excitations within a partly filled d shell can absorb light far below this gap.", "The remaining notes are on the crystal's structure and ground state.", "r²SCAN+U can choose the wrong magnetic order, or give one to a crystal that really has none."], "caution": "The crystal's structure or ground state is in some doubt; see the notes after the results.", "values": {"band_gap_eV": 3.36, "gap_type": "indirect, but nearly direct", "least_direct_gap_eV": 3.37, "sizes_of_the_largest_moments_within_atomic_spheres_μB": {"Fe": 4.04, "Mn": 3.33}}, "structure": {"cell": {"a": 4.764, "b": 5.889, "c": 9.967, "alpha": 90.14, "beta": 90.74, "gamma": 90.38}, "sites": [["Li", "1a", 0, 0, 0], ["Li", "1a", 0.4874, 0.4186, 0.4986], ["Mg", "1a", 0.0259, 0.2065, 0.2844], ["Mg", "1a", 0.4727, 0.2104, 0.782], ["Mn", "1a", 0.5526, 0.7095, 0.2234], ["Fe", "1a", 0.969, 0.7086, 0.7288], ["P", "1a", 0.0887, 0.7083, 0.4057], ["P", "1a", 0.4141, 0.7109, 0.9108], ["P", "1a", 0.572, 0.2112, 0.1009], ["P", "1a", 0.9183, 0.2088, 0.6017], ["O", "1a", 0.1581, 0.7116, 0.5564], ["O", "1a", 0.2226, 0.9071, 0.3306], ["O", "1a", 0.2323, 0.496, 0.3456], ["O", "1a", 0.2344, 0.2218, 0.6144], ["O", "1a", 0.2573, 0.198, 0.1129], ["O", "1a", 0.2581, 0.9175, 0.8459], ["O", "1a", 0.2726, 0.5133, 0.8329], ["O", "1a", 0.3368, 0.7085, 0.0605], ["O", "1a", 0.6747, 0.2111, 0.9574], ["O", "1a", 0.707, 0.4112, 0.1822], ["O", "1a", 0.727, 0.0058, 0.1712], ["O", "1a", 0.7306, 0.7227, 0.8936], ["O", "1a", 0.7657, 0.7002, 0.3864], ["O", "1a", 0.7712, 0.4179, 0.673], ["O", "1a", 0.7901, 0.0075, 0.6829], ["O", "1a", 0.8115, 0.2097, 0.4579]], "relaxed_in": "r²SCAN+U (U = 1.7 eV on Mn and 2.5 eV on Fe)", "starting_structure": "a calculated one from the Materials Project"}, "ground_state": {"method": "r²SCAN+U", "program": "dft", "energy_above_hull_meV_per_atom": 10, "band_gap_eV": 1.86, "magnetic_order": "antiferromagnetic"}, "notes_on_the_results": {"notes": ["The remaining notes are on the crystal's structure and ground state.", "In rougher runs, whose k-points may differ, another magnetic order lies only 2.7 meV per Mn or Fe atom above the one that is given, and has a gap in r²SCAN+U that is about 0.5 eV narrower."]}, "run_times": {"this_property": ["HSE06 single point with band energies (52 atoms, 18 k-points, bands at 8 k-points, spin-polarised): 3.0 min on 32 vCPUs (Intel Xeon)."]}}